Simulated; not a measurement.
{"formula": "Cd4TeSe2S", "space_group": "I-42m", "property": "self-trapping of a carrier as a small polaron", "of": {"carrier": "hole"}, "method": {"name": "r²SCAN+rVV10 supercell at one k-point, searched from several distortions in PBEsol, with the carrier's self-interaction avoided by taking its energy from an orbital of the distorted, neutral cell and its forces from a run with a twentieth of it", "program": "VASP 6.6.1, with our DFT code for the permittivities", "known_error": "In 34 cases in oxides and halides, of which only three were free holes, it agreed with measurement on whether a carrier traps itself."}, "notes": ["The values leave out spin–orbit coupling.", "The remaining notes are on the crystal's structure and ground state.", "Without spin–orbit coupling, a narrow gap in r²SCAN+rVV10 of a compound of Sb, Te, Hg or Tl can be too wide as well as too narrow.", "With spin–orbit coupling a gap in r²SCAN+rVV10 is usually too narrow, so it needn't be nearer the real one than the gap without."], "structure": {"cell": {"a": 6.148, "c": 12.239}, "sites": [["Cd", "8i", 0.2318, 0.2318, 0.6266], ["Te", "2a", 0, 0, 0], ["Se", "4d", 0, 0.5, 0.25], ["S", "2b", 0, 0, 0.5]], "relaxed_in": "r²SCAN+rVV10", "starting_structure": "a calculated one from the Alexandria database"}, "values": {"trapping_energy_eV": 0.0}, "ground_state": {"method": "r²SCAN+rVV10", "program": "our DFT code", "energy_above_hull_meV_per_atom": 11, "magnetic_order": "none"}, "notes_on_the_results": {"notes": ["The supercell has 48 atoms, and its images lie 11.5 Å apart. In that cell, at one mean-value k-point, away from Γ, VASP relaxed three starting distortions with PBEsol, in which none bound the hole, and then the likeliest of them with r²SCAN+rVV10. In r²SCAN+rVV10, at that k-point, the undistorted cell's highest filled orbital is 37% on Se, 24% on Te, 20% on Cd and 19% on S, counting only what lies within spheres about the atoms.", "No self-trapped hole was found. From the likeliest starting structure it spread too far to count as localised in both functionals, even when the forces that it exerts on the atoms were artificially increased. So the trapping energy is given as 0. A large polaron, wider than the cell, isn't ruled out.", "A starting distortion around a single atom was calculated for Se, Te and S, and for no other element. The valence-band top is mixed with Cd's 4d levels, which r²SCAN+rVV10 puts too high. That favours a free hole, so a hole that would trap itself may have been missed."]}, "run_times": {"this_property": ["Our DFT code, r²SCAN single point, 2 runs (8 atoms): 5 s (36 k-points) and 15 s (200 k-points) on 4 vCPUs (AMD EPYC).", "Our DFT code, r²SCAN single point with band energies, 2 runs (8 atoms, 36 k-points): 4 s (bands at 3 k-points) and 19 s (bands at 49 k-points) on 4 vCPUs.", "Our DFT code, r²SCAN DFPT Γ-point phonons, permittivity and Born charges with their ground state (8 atoms, 5×5×5 k-mesh, 7×7×7 k-mesh for the density and further k-points of its own for the field's response): 66 s on 16 vCPUs (AMD EPYC).", "pydefect, finite-size charge corrections: 2 s on 4 vCPUs (AMD EPYC)."]}}